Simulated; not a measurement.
{"formula": "Rh5CuIn4", "space_group": "P4/mmm", "property": "optical response and colour of a metal", "method": {"name": "r²SCAN", "program": "dft", "known_error": "In our tests on 21 metals, its reflectance near 633 nm missed the measured one by 4 percentage points in the median, but by 19 to 28 in copper, TiN and AuAl₂, and in an earlier test by 38 in VN."}, "notes": ["The spectrum is that of independent particles, without local fields or spin–orbit coupling. The free electrons' damping isn't calculated, but taken as 0.1 eV. The transitions between bands are smeared by 0.1 eV, and their lifetimes, which would smooth peaks and dips, are left out.", "A reflectance is a flat surface's at normal incidence, and the colour is that of its mirror reflection in daylight. They and ε are means over polarisations. The film is free-standing and has that mean ε, and the sunlight is AM1.5G. The sphere is far smaller than the wavelength, and a value for a range is a mean over photon energy.", "The lowest plasmon is taken as the first energy at which ε₁ rises through zero with an ε₂ under 2, or under 5 if that zero is sharp. The strongest peak of energy loss can lie far higher. Over 8 eV ε₁ often grazes zero, so the plasmon can be many eV wide, and another zero could have counted. Its energy hasn't been tested against measurement."], "structure": {"cell": {"a": 3.178, "c": 15.546}, "sites": [["Rh", "1a", 0, 0, 0], ["Rh", "2g", 0, 0, 0.2062], ["Rh", "2g", 0, 0, 0.4117], ["Cu", "1d", 0.5, 0.5, 0.5], ["In", "2h", 0.5, 0.5, 0.1045], ["In", "2h", 0.5, 0.5, 0.3145]], "relaxed_in": "r²SCAN", "starting_structure": "a calculated one from the Alexandria database"}, "values": {"unscreened_plasma_energy_of_free_electrons_eV": 3.82, "least_unscreened_plasma_energy_over_polarisations_eV": 3.04, "polarisation_of_plasmon_and_onset": "across c", "lowest_plasmon_eV": 12.66, "interband_onset_eV": null, "reflectance_percent": {"450 nm": 50, "550 nm": 51, "633 nm": 54, "650 nm": 54}, "permittivity_at_633_nm": {"ε1": -1.7, "ε2": 18}, "interband_ε2": {"0.5 eV": 45, "0.75 eV": 45, "1 eV": 31, "1.25 eV": 26, "1.5 eV": 21, "2 eV": 17, "3 eV": 11, "5 eV": 7.9}, "plasmonic_quality_−ε1/ε2_at_633_nm": 0.1, "colour_CIELAB": {"L*": 77, "a*": 1, "b*": 1, "C*": 2}, "sunlight_absorbed_by_an_opaque_piece_percent": 43, "daylight_through_a_10_nm_film_percent": 27, "width_of_hyperbolic_range_eV": 0.0, "absorption_of_a_small_sphere_in_water_um2_per_um3": {"400 to 700 nm": 19, "700 to 1350 nm": 5.9}, "mean_interband_ε2_from_800_to_2500_nm": 33}, "ground_state": {"method": "r²SCAN", "program": "dft", "energy_above_hull_meV_per_atom": 24, "magnetic_order": "none"}, "notes_on_the_results": {"notes": ["The free electrons' plasma energy is 3.82 eV (4.2 across c and 3.0 along c). The plasmon is given for light polarised across c, where the crystal conducts best. That polarisation's ε₁ first rises through zero at 3.82 eV, but with an ε₂ of 5.9 that is too damped to count as a plasmon. The lowest zero that is sharp, or has little loss, is the plasmon at 12.66 eV.", "Up to 8 eV, the mean ε₂ of the transitions between bands has local peaks of 9.0 at 5.2 eV and 9.2 at 6.9 eV. For light polarised across c, the ε₂ of the transitions between bands is already over 1 at 0.3 eV, the lowest energy that is looked at, so no onset is given. A clear window, in which it stays under 1 just above the plasmon, is looked for only where the plasmon lies under 5 eV.", "Between 0.5 and 5 eV, a small sphere of it in water absorbs with its most prominent peak at 3.88 eV, where its cross-section for each volume is 50 μm² per μm³ and ε is 0.32 + 5.7i for the polarisation that absorbs most. The sphere's plasmon needs ε₁ near −3.5 and a small ε₂.", "From 3.82 eV to 4.00 eV, ε₁ is negative for one polarisation and positive for another, and that is the widest of several such stretches. But to count as hyperbolic it has to be larger in size than ε₂ in both, and no such range is 0.05 eV wide. Within that stretch it comes nearest at 3.88 eV, where ε is 0.32 + 5.7i across c and −0.35 + 6.8i along c."]}, "run_times": {"this_property": ["r²SCAN single point with independent-particle optics (10 atoms, 392 k-points, 153 bands, k·p interpolation between the k-points): 2.2 min on 4 vCPUs (AMD EPYC)."]}}